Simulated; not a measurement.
{"formula": "CaB2O4", "space_group": "Pccn", "property": "surface energy and band edges", "of": {"face": "(1 1 0)", "termination": "Ca, with O at 0.38 Å beneath it as cut"}, "method": {"name": "r²SCAN on a slab, with HSE06 for the band edges that are marked so", "program": "dft", "known_error": "In our tests on ten faces, ionisation energies were on average 0.4 eV off in HSE06 and 0.8 in r²SCAN, and up to 1.1 and 1.7 too low (MgO), and seven faces' affinities 0.3 and 0.4 eV off on average, and up to 0.9 and 1.2; the surface energy is untested."}, "notes": ["The cut breaks 19.8 Ca–O (2.40 to 2.55 Å) bonds per nm², for the two new faces together.", "The slab is bare and stoichiometric. A learned potential (PET-OMat) chose its cut and starting positions, from which r²SCAN relaxed it, with its middle held. A reconstruction may have been missed.", "The remaining notes are on the crystal's structure and ground state.", "The gap in r²SCAN is typically 20 to 30% too narrow, by our tests."], "caution": "Some of these results are doubtful; see the notes after them.", "values": {"surface_energy_J_per_m2": 0.78, "ionisation_energy_eV": 4.82, "electron_affinity_eV": -1.86, "ionisation_energy_hse06_eV": 5.63, "electron_affinity_hse06_eV": -2.27, "tensile_surface_stress_averaged_over_directions_N_per_m": 0.5, "outer_atoms_move_out_from_slab_middle_A": {"Ca": -0.25}}, "structure": {"cell": {"a": 8.361, "b": 13.825, "c": 5.008}, "sites": [["Ca", "8e", 0.1159, 0.1435, 0.1219], ["B", "8e", 0.0363, 0.6374, 0.8739], ["B", "8e", 0.2456, 0.5501, 0.1281], ["O", "8e", 0.1006, 0.6093, 0.1126], ["O", "8e", 0.1054, 0.1861, 0.6297], ["O", "8e", 0.1109, 0.6133, 0.6403], ["O", "8e", 0.2416, 0.0091, 0.8779]], "relaxed_in": "r²SCAN", "starting_structure": "a measured one from the Crystallography Open Database", "slab": {"atoms": 168, "thickness_A": 21.5, "surface_cell": {"a": 5.01, "b": 16.16, "gamma": 90.0}}}, "ground_state": {"method": "r²SCAN", "program": "dft", "energy_above_hull_meV_per_atom": 0, "magnetic_order": "none"}, "notes_on_the_results": {"notes": ["The slab's lowest empty level lies 2.3 eV below the crystal's conduction band. It isn't counted as a state of the face, since it is bound by under 0.7 eV, if at all, and so probably spreads into the vacuum.", "The gap is wider than any in our tests, so the band edges may be off by more than in those."]}, "run_times": {"this_property": ["The learned potential PET-OMat, first guess at the structure, which DFT may not use (56 atoms): 14 s on 4 vCPUs (AMD EPYC).", "The learned potential PET-OMat, screening and relaxations of candidate slabs, 4 runs: from 4.2 min (at most 128 atoms, 1 face) to 22 min (at most 200 atoms, 8 faces) on 16 vCPUs, summing to 40 min.", "r²SCAN relaxation in a fixed cell, 6 runs (cell with vacuum): from 23 s (56 atoms, 8 k-points, 5 steps) to 91 s (168 atoms, 8 k-points, 6 steps) on 16 vCPUs (AMD EPYC), summing to 5.2 min.", "r²SCAN single point, 11 runs: from 10 s (56 atoms, 24 k-points) to 82 s (168 atoms, 8 k-points, cell with vacuum) on 16 vCPUs (AMD EPYC), summing to 5.9 min.", "r²SCAN single point (56 atoms, 6 k-points, cell with vacuum): 36 s on 4 vCPUs (AMD EPYC).", "r²SCAN single point with band energies, 3 runs (cell with vacuum): from 2.1 min (112 atoms, 12 k-points, bands at 22 k-points) to 3.3 min (168 atoms, 8 k-points, bands at 18 k-points) on 16 vCPUs (AMD EPYC), summing to 8.1 min.", "r²SCAN single point with band energies (56 atoms, 18 k-points, bands at 1 k-point): 25 s on 4 vCPUs (AMD EPYC).", "HSE06 single point with band energies (56 atoms, 18 k-points, bands at 1 k-point): 36 s on 32 vCPUs (AMD EPYC).", "HSE06 single point, 3 runs (cell with vacuum): from 65 s (56 atoms, 6 k-points) to 1.8 min (112 atoms, 3 k-points) on 16 vCPUs (AMD EPYC), summing to 4.2 min.", "Together these used 17 vCPU-hours.", "These runs were for 3 cuts of its faces together."]}}